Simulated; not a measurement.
{"formula": "ScNbGe", "space_group": "I4/mmm", "property": "magnetic ordering temperature, exchange couplings and magnons", "method": {"name": "r²SCAN linear response, with a classical Monte Carlo", "program": "The DFT code and UppASD 6.0.2"}, "notes": ["The spins are turned slightly, with all the electrons free to relax, and the energy is mapped on E = −Σ J e·e over pairs of unit vectors, so a positive J favours parallel spins.", "The Curie–Weiss temperature is much rougher than an ordering temperature, and can have the wrong sign where couplings compete.", "A coupling's neighbours are the number of such pairs that an atom of its first site has, on average."], "caution": "Some of these results are doubtful; see the notes after them.", "values": {"neel_temperature_K": 132, "mean_field_temperature_K": 171, "curie_weiss_temperature_K": 137, "model_keeps_the_order": true, "magnon_bandwidth_meV": 292, "mean_spins_with_what_they_induce_μB": {"Sc": 0.42}, "chief_couplings": [{"pair": "Sc–Sc", "distance_Å": 3.54, "neighbours": 4, "spins": "parallel", "J_meV": 6.32}, {"pair": "Sc–Sc", "distance_Å": 3.89, "neighbours": 4, "spins": "parallel", "J_meV": 2.12}, {"pair": "Sc–Sc", "distance_Å": 5.26, "neighbours": 1, "spins": "opposed", "J_meV": -0.34}, {"pair": "Sc–Sc", "distance_Å": 5.5, "neighbours": 4, "spins": "parallel", "J_meV": 0.83}, {"pair": "Sc–Sc", "distance_Å": 6.54, "neighbours": 8, "spins": "parallel", "J_meV": 0.19}, {"pair": "Sc–Sc", "distance_Å": 6.54, "neighbours": 4, "spins": "opposed", "J_meV": 0.04}, {"pair": "Sc–Sc", "distance_Å": 7.98, "neighbours": 8, "spins": "opposed", "J_meV": -0.34}, {"pair": "Sc–Sc", "distance_Å": 8.54, "neighbours": 4, "spins": "parallel", "J_meV": 0.36}]}, "structure": {"cell": {"a": 3.886, "c": 14.991}, "sites": [["Sc", "4e", 0, 0, 0.1755], ["Nb", "4c", 0, 0.5, 0], ["Ge", "4e", 0, 0, 0.3653]], "relaxed_in": "r²SCAN", "starting_structure": "a calculated one from the Alexandria database"}, "ground_state": {"method": "r²SCAN", "program": "dft", "energy_above_hull_meV_per_atom": 20, "magnetic_order": "antiferromagnetic"}, "notes_on_the_results": {"notes": ["No d or f shell in it has a moment of over 0.25 μB, so the model takes the atoms with the largest moments for its spins. Such moments needn't act as rigid spins, so its temperatures may be far off.", "In this calculation it is a metal.", "All of one atom's couplings add up to: Sc +44.2 meV. In such a sum each counts as positive where it favours this order. The model fades them out between 12 and 24 Å, and each sum is of the faded ones, though the chief couplings are given whole. In the model, parallel spins lie 4.3 meV per spin above this order, with the structure held.", "In the model this order is stable against every small turn, so no spiral, canting or other order lies lower.", "Moments this small change their size as they turn, which the model leaves out, so the temperatures may be wrong by a factor of two or more.", "The magnons are from linear spin-wave theory without anisotropy, and long waves travel at 32 km/s in the fastest direction and 24 in the slowest. But the long waves depend too much on distant couplings for that to be given as a value. The higher magnons would be broadened by the electrons' spin flips. The model holds these small moments at a fixed size, so its magnons may be far off.", "The response is on a k-mesh of 400 points, with a smearing of 0.1 eV.", "A metal's distant couplings converge slowly. In our test on 142 metals of up to 16 atoms, by the force theorem, a k-mesh 1.5 times as fine, with the couplings faded out by 36 Å, changed the mean-field temperature by a median 1%. It changed those stiffnesses and magnon speeds that we would give as values by a median 3%, and one in ten by over 14%, and it reversed the order's stability against small turns in 9 of the metals.", "The remaining notes are on the crystal's structure and ground state.", "The crystal lies 20 meV per atom above another structure of this formula, one from OQMD in space group P4/nmm.", "DFT often gives a metal weak moments that the real one lacks, so this one's may not be real."]}, "run_times": {"this_property": ["r²SCAN single point (12 atoms, 64 k-points, spin-polarised, light settings): 11 s on 4 vCPUs (Intel Xeon).", "r²SCAN single point with exchange couplings (12 atoms, 400 k-points, spin-polarised): 9.4 min on 16 vCPUs (Intel Xeon).", "UppASD, classical Heisenberg Monte Carlo temperature scan with the model's ground state and spin waves (4 spins and 2,058 couplings per cell, supercells of some thousands of spins): 6.0 min on 2 vCPUs (AMD EPYC).", "Together these used 2.7 vCPU-hours."]}}